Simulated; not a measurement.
{"formula": "CoSbS", "space_group": "Pbca", "property": "spin–orbit splittings at the band edges", "method": {"name": "r²SCAN with spin–orbit coupling", "program": "dft", "known_error": "In our tests on 11 semiconductors with no atom heavier than tellurium, r²SCAN's split-off energies were typically 5% under the measured ones (in Carrier and Wei, arXiv:cond-mat/0403409), while its gaps are usually too narrow, and its spin splittings have had only one test against measurement (Sakano et al., arXiv:1205.3005)."}, "notes": ["The bands, and so the gap, were made self-consistent with spin–orbit coupling, with no atom moved.", "The crystal has an inversion, which with time reversal keeps every level twofold, so no band's spins are split.", "Coordinates of k are in the reciprocal axes of the conventional cell."], "caution": "The crystal's structure or ground state is in some doubt; see the notes after the results.", "values": {"r²SCAN_gap_without_the_coupling_eV": 0.64, "r²SCAN_gap_with_the_coupling_eV": 0.65, "valence_top_at": "near k = (0, 0, 0.42)", "conduction_bottom_at": "Γ", "valence_spin_splitting_meV": 0, "valence_spin_splitting_coefficient_α_eV_Å": 0, "conduction_spin_splitting_meV": 0, "conduction_spin_splitting_coefficient_α_eV_Å": 0}, "measured": ["The measured band gap is about 0.62 eV, below 200 K, from the optical absorption edge, on a single crystal, taken here to be of the form with space group Pbca (Yang et al., Physical Review B, 2021).", "A measured gap includes the effects of vibrations and of spin–orbit coupling, which usually narrow it, and an optical one is lower again by the exciton's binding. Where the gap is indirect, a value that isn't said to be direct or indirect may be the lowest direct gap.", "Measured: band gap 0.62 eV (single crystal, 10 K, absorption edge in optical conductivity).", "Measured: band gap 0.69 eV (undoped, from high-temperature resistivity, Arrhenius fit of resistivity).", "Measured: band gap 0.69 eV (polycrystal, Arrhenius slope of the intrinsic resistivity above 700 K)."], "structure": {"cell": {"a": 5.822, "b": 5.947, "c": 11.643}, "sites": [["Co", "8c", 0.0138, 0.166, 0.1155], ["Sb", "8c", 0.1195, 0.0499, 0.3201], ["S", "8c", 0.1319, 0.6883, 0.5652]], "relaxed_in": "r²SCAN", "starting_structure": "a measured one from the Crystallography Open Database"}, "ground_state": {"method": "r²SCAN", "program": "dft", "energy_above_hull_meV_per_atom": 0, "magnetic_order": "none"}, "notes_on_the_results": {"notes": ["Without the coupling, neither edge is a threefold level that lies clear of the other bands, so no split-off energy is given.", "The remaining notes are on the crystal's structure and ground state.", "Without spin–orbit coupling, a narrow gap in r²SCAN of a compound of Sb, Te, Hg or Tl can be too wide as well as too narrow."]}, "run_times": {"this_property": ["r²SCAN+SOC single point with band energies (24 atoms, 48 k-points, with a search for the band edges over many further k-points): 38 s on 16 vCPUs (AMD EPYC)."]}}